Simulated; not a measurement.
{"material": "amorphous Be₀.₆Ge₀.₄O₁.₂N₀.₁₃ on InAs", "family": "amorphous insulators on silicon, germanium and other cubic channels", "design": {"channel": "InAs", "host": "Be", "guest": "Ge", "share": 0.4, "nitrogen": 0.1}, "what": "one periodic stack of amorphous Be₀.₆Ge₀.₄O₁.₂N₀.₁₃ and InAs(001), with two interfaces", "formula": "Be51In48As40Ge34N12O113", "method": "A stack is periodic, with two abrupt interfaces on InAs(001), and has no native oxide, interlayer, hydrogen or fixed charge. Both of the channel's faces end in In. The insulator has just enough extra anions to take the electrons of the faces' cut bonds. The insulator was melted and quenched between the faces by the learned potential PET-MAD, with every mass set to 25 u, under restraints that keep the channel whole, its back bonds free of anions, the anions apart and the film unpolarised. Then r²SCAN relaxed it for up to about eight steps at one k-point, with the channel's inner planes held, and lined up the two sides by the potentials at their atoms. The insulator's edges are medians over 6 cells of the glass alone, which PET-MAD quenched and r²SCAN relaxed. They are from PBE0 with 1/ε∞ of exact exchange, in one snapshot of PET-MAD's zero-point and 300 K vibrations. The channel's edges are HSE06's at r²SCAN's lattice, with the valence edge raised as spin–orbit coupling raises r²SCAN's. The code is our DFT code, but for the channel's lattice and spin–orbit shift and the glass's ε∞, which are VASP's.", "check_against_measurements": {"summary": "This method failed its check, against internal photoemission from one group on 12 channels and photoemission from seven groups on silicon. Between channels, a change in the insulator's conduction edge over the channel's valence edge was 0.68 eV off (root mean square), where 0.5 was allowed and predicting no change gives 0.70. A change of insulator was 0.69 eV off for electrons, against 0.64, and 0.87 for holes, against 0.92. Without silica, both were about twice as far off as predicting no change. Against internal photoemission, the conduction edges of insulators other than silica lay 0.5 eV too low on silicon, on average, and 0.5 eV too high on germanium. Barriers for holes were 0.7 eV too high on average, and Al₂O₃'s and HfO₂'s on silicon 0.9 to 2.3 eV too high. Nine of the alloy channels weren't compared, SiGe among them. The channel's gap, which the barrier for electrons subtracts, is unchecked, as are the density, the permittivity and the bonds.", "properties": {}}, "caveats": ["The potential feels no long-range field, and it sets where the ions near the interface end up, and so the interface's dipole. Melting eight pairs again in r²SCAN moved their mean barriers by up to 0.7 eV, and the standard errors leave that out.", "A stack has a gap if r²SCAN gives it over 0.3 eV at its one k-point. The others are averaged in, and the mean is unsound if they are the majority.", "By our own rule, a cell is partly crystallised if its cations' strongest Bragg peak is over half a perfect crystal's. Glassy ones have 0.15 to 0.4 of it, and some lie between.", "The hybrid's gaps of these glasses can miss those of real films by about 2 eV either way. Silica's is 9.9 eV against a measured 8.9 (Afanas'ev and Stesmans, 2000)."], "this_stack": {"electron_barrier_ev": 1.909, "hole_barrier_ev": 3.792, "r2scan_gap_at_one_k_point_ev": 1.191}, "mean_of_all_stacks": {"electron_barrier_ev": 2.622, "hole_barrier_ev": 3.079, "percent_with_a_gap": 80.0}, "partly_crystallised": false, "strongest_bragg_peak_of_the_cations": 0.103, "mean_atom_of_the_channel_faces": {"bonds_to_insulator_anions": 2.375, "bonds_to_insulator_cations": 0.312, "bonds_along_the_face": 0.0, "share_with_under_four_bonds": 0.0}, "largest_force_left_ev_angstrom": 0.086, "quench_ps": 14.7, "structure_from_learned_potential": {"lattice_angstrom": [[12.219, 0.0, 0.0], [0.0, 12.219, 0.0], [0.0, 0.0, 33.739]], "sites_fractional": [["In", 0.0515, 0.0042, 0.4658], ["In", 0.2331, 0.2541, 0.4393], ["In", 0.9999, 0.5795, 0.4605], ["In", 0.2237, 0.7609, 0.4377], ["In", 0.4877, 0.0287, 0.4595], ["In", 0.7252, 0.2391, 0.4532], ["In", 0.5362, 0.5349, 0.4406], ["In", 0.7499, 0.7623, 0.4673], ["As", 0.109, 0.4025, 0.4095], ["As", 0.3722, 0.1244, 0.4019], ["As", 0.1059, 0.8954, 0.3986], ["As", 0.3757, 0.6372, 0.404], ["As", 0.6351, 0.3784, 0.4023], ["As", 0.8867, 0.1267, 0.417], ["As", 0.6255, 0.8914, 0.4168], ["As", 0.8618, 0.6473, 0.4077], ["In", 0.9981, 0.2547, 0.3656], ["In", 0.2524, 0.0014, 0.3579], ["In", 0.994, 0.748, 0.3592], ["In", 0.2496, 0.4982, 0.362], ["In", 0.5019, 0.2522, 0.3603], ["In", 0.757, 0.0076, 0.3671], ["In", 0.5115, 0.7657, 0.3639], ["In", 0.7604, 0.5064, 0.3603], ["As", 0.125, 0.125, 0.3169], ["As", 0.375, 0.375, 0.3169], ["As", 0.125, 0.625, 0.3169], ["As", 0.375, 0.875, 0.3169], ["As", 0.625, 0.125, 0.3169], ["As", 0.875, 0.375, 0.3169], ["As", 0.625, 0.625, 0.3169], ["As", 0.875, 0.875, 0.3169], ["In", 0.0, 0.0, 0.2716], ["In", 0.25, 0.25, 0.2716], ["In", 0.0, 0.5, 0.2716], ["In", 0.25, 0.75, 0.2716], ["In", 0.5, 0.0, 0.2716], ["In", 0.75, 0.25, 0.2716], ["In", 0.5, 0.5, 0.2716], ["In", 0.75, 0.75, 0.2716], ["As", 0.125, 0.375, 0.2263], ["As", 0.375, 0.125, 0.2263], ["As", 0.125, 0.875, 0.2263], ["As", 0.375, 0.625, 0.2263], ["As", 0.625, 0.375, 0.2263], ["As", 0.875, 0.125, 0.2263], ["As", 0.625, 0.875, 0.2263], ["As", 0.875, 0.625, 0.2263], ["In", 0.0, 0.25, 0.1811], ["In", 0.25, 0.0, 0.1811], ["In", 0.0, 0.75, 0.1811], ["In", 0.25, 0.5, 0.1811], ["In", 0.5, 0.25, 0.1811], ["In", 0.75, 0.0, 0.1811], ["In", 0.5, 0.75, 0.1811], ["In", 0.75, 0.5, 0.1811], ["As", 0.125, 0.125, 0.1358], ["As", 0.375, 0.375, 0.1358], ["As", 0.125, 0.625, 0.1358], ["As", 0.375, 0.875, 0.1358], ["As", 0.625, 0.125, 0.1358], ["As", 0.875, 0.375, 0.1358], ["As", 0.625, 0.625, 0.1358], ["As", 0.875, 0.875, 0.1358], ["In", 0.0042, 0.9961, 0.0899], ["In", 0.2432, 0.2561, 0.0912], ["In", 0.0035, 0.4937, 0.0893], ["In", 0.2388, 0.7622, 0.0904], ["In", 0.514, 0.9845, 0.0914], ["In", 0.7551, 0.2495, 0.0888], ["In", 0.4951, 0.5047, 0.0927], ["In", 0.7549, 0.7436, 0.0881], ["As", 0.1397, 0.3848, 0.0416], ["As", 0.3667, 0.1081, 0.0528], ["As", 0.1329, 0.8905, 0.0405], ["As", 0.3688, 0.6307, 0.0496], ["As", 0.6242, 0.3867, 0.0481], ["As", 0.8905, 0.1285, 0.0435], ["As", 0.6324, 0.8682, 0.0419], ["As", 0.8682, 0.6009, 0.0423], ["In", 0.043, 0.2315, 0.9985], ["In", 0.2942, 0.0384, 0.9849], ["In", 0.0042, 0.7399, 0.0106], ["In", 0.2618, 0.5319, 0.9913], ["In", 0.511, 0.2285, 0.0197], ["In", 0.7542, 0.0105, 0.9999], ["In", 0.5133, 0.7086, 0.0005], ["In", 0.7362, 0.4772, 0.9884], ["O", 0.4981, 0.3016, 0.5509], ["N", 0.0113, 0.1515, 0.6667], ["Be", 0.5676, 0.3349, 0.5935], ["O", 0.3927, 0.6125, 0.8766], ["Be", 0.1775, 0.4774, 0.8411], ["Be", 0.9482, 0.2368, 0.6394], ["O", 0.0487, 0.0572, 0.8954], ["O", 0.9382, 0.6038, 0.7739], ["O", 0.8299, 0.9321, 0.9486], ["N", 0.314, 0.1657, 0.5638], ["O", 0.0982, 0.3863, 0.5646], ["N", 0.757, 0.3288, 0.9555], ["O", 0.163, 0.132, 0.4833], ["Ge", 0.2235, 0.1067, 0.7735], ["O", 0.7186, 0.8756, 0.5195], ["Ge", 0.8809, 0.4834, 0.6647], ["O", 0.5576, 0.8053, 0.669], ["O", 0.2765, 0.7894, 0.5344], ["Ge", 0.3901, 0.4371, 0.7936], ["O", 0.6467, 0.1499, 0.9937], ["O", 0.7684, 0.1048, 0.5368], ["O", 0.5173, 0.8093, 0.5229], ["Be", 0.3474, 0.8435, 0.6179], ["Ge", 0.1051, 0.415, 0.9181], ["N", 0.1149, 0.3805, 0.8663], ["O", 0.5434, 0.1022, 0.5654], ["O", 0.7496, 0.1727, 0.8178], ["Ge", 0.3497, 0.3251, 0.9285], ["Be", 0.1481, 0.7696, 0.5107], ["O", 0.7864, 0.5563, 0.6352], ["Be", 0.3321, 0.568, 0.5289], ["O", 0.6, 0.1385, 0.4852], ["O", 0.6082, 0.6796, 0.6019], ["O", 0.6627, 0.6318, 0.982], ["O", 0.5531, 0.7614, 0.8576], ["Be", 0.6222, 0.4198, 0.7724], ["Ge", 0.2996, 0.6619, 0.7538], ["O", 0.3056, 0.2365, 0.8895], ["Be", 0.7878, 0.9045, 0.8008], ["O", 0.397, 0.7439, 0.589], ["O", 0.064, 0.7871, 0.5475], ["Be", 0.6544, 0.7077, 0.9442], ["Ge", 0.643, 0.1941, 0.7381], ["O", 0.4419, 0.0111, 0.9519], ["Be", 0.6732, 0.5447, 0.7251], ["Ge", 0.9768, 0.4445, 0.5444], ["O", 0.5921, 0.089, 0.7724], ["Be", 0.5299, 0.6938, 0.5038], ["Be", 0.5289, 0.997, 0.5953], ["Ge", 0.4663, 0.5511, 0.9152], ["Be", 0.483, 0.4988, 0.6451], ["O", 0.3528, 0.8157, 0.6628], ["Ge", 0.2772, 0.0553, 0.5958], ["O", 0.8864, 0.1862, 0.603], ["Be", 0.8472, 0.0686, 0.6096], ["Be", 0.7929, 0.1786, 0.8598], ["O", 0.0023, 0.5578, 0.6766], ["O", 0.179, 0.5941, 0.7396], ["O", 0.2908, 0.4036, 0.6105], ["Ge", 0.8201, 0.9722, 0.5338], ["O", 0.5722, 0.4577, 0.6158], ["Be", 0.819, 0.2824, 0.59], ["O", 0.457, 0.912, 0.8038], ["O", 0.641, 0.6586, 0.7051], ["Be", 0.4463, 0.1941, 0.5737], ["N", 0.5281, 0.2327, 0.7064], ["Ge", 0.942, 0.7052, 0.547], ["Ge", 0.5615, 0.8975, 0.8437], ["O", 0.1697, 0.8838, 0.4868], ["O", 0.8988, 0.3559, 0.6449], ["O", 0.2146, 0.6453, 0.6629], ["Be", 0.4186, 0.7424, 0.8739], ["Be", 0.8135, 0.26, 0.7894], ["O", 0.4529, 0.9545, 0.7186], ["O", 0.3364, 0.7618, 0.8388], ["Ge", 0.6811, 0.5532, 0.5995], ["O", 0.4231, 0.6401, 0.5179], ["O", 0.8669, 0.8104, 0.8054], ["O", 0.2857, 0.3994, 0.8274], ["O", 0.0386, 0.543, 0.9166], ["O", 0.46, 0.4077, 0.912], ["Be", 0.6444, 0.7044, 0.8848], ["O", 0.7391, 0.1181, 0.7123], ["O", 0.3831, 0.834, 0.907], ["Ge", 0.2021, 0.3323, 0.7344], ["O", 0.4544, 0.6206, 0.6506], ["Ge", 0.2406, 0.8637, 0.9011], ["Be", 0.1349, 0.7128, 0.8493], ["O", 0.9869, 0.5768, 0.5642], ["N", 0.465, 0.2496, 0.6197], ["O", 0.5239, 0.4065, 0.8019], ["Ge", 0.4666, 0.0134, 0.7635], ["N", 0.2039, 0.1833, 0.7264], ["O", 0.245, 0.5933, 0.5636], ["Ge", 0.114, 0.0365, 0.8444], ["Be", 0.3417, 0.6886, 0.6722], ["O", 0.2645, 0.7952, 0.7706], ["O", 0.2271, 0.9566, 0.8605], ["Ge", 0.1421, 0.1125, 0.6824], ["Be", 0.3737, 0.34, 0.6323], ["O", 0.8534, 0.9565, 0.5853], ["Ge", 0.0756, 0.6759, 0.9318], ["O", 0.7057, 0.5271, 0.7728], ["O", 0.8131, 0.0411, 0.6514], ["O", 0.9245, 0.978, 0.7105], ["O", 0.2414, 0.1061, 0.6429], ["Ge", 0.4629, 0.3689, 0.7142], ["O", 0.8957, 0.1367, 0.9435], ["Be", 0.9159, 0.0676, 0.6764], ["Be", 0.6119, 0.8598, 0.5455], ["Ge", 0.8912, 0.0152, 0.9099], ["Ge", 0.2889, 0.1335, 0.5125], ["O", 0.8144, 0.009, 0.7764], ["O", 0.9761, 0.4424, 0.4936], ["O", 0.7724, 0.0675, 0.8829], ["O", 0.4175, 0.2265, 0.9597], ["O", 0.2023, 0.9506, 0.9408], ["O", 0.5588, 0.9777, 0.8853], ["Be", 0.4789, 0.8951, 0.933], ["Be", 0.8017, 0.9986, 0.7297], ["Ge", 0.5257, 0.1751, 0.6574], ["O", 0.9261, 0.9524, 0.5016], ["N", 0.1713, 0.1644, 0.8217], ["O", 0.5042, 0.4339, 0.4856], ["O", 0.3971, 0.6715, 0.7158], ["O", 0.3117, 0.4404, 0.5269], ["O", 0.1729, 0.4073, 0.6903], ["Be", 0.8513, 0.8106, 0.921], ["O", 0.6858, 0.2844, 0.5822], ["O", 0.8071, 0.4917, 0.7114], ["Ge", 0.6448, 0.1823, 0.536], ["Ge", 0.2144, 0.2795, 0.8521], ["O", 0.6017, 0.8937, 0.5899], ["O", 0.1031, 0.3595, 0.7697], ["O", 0.1661, 0.9787, 0.7862], ["Ge", 0.8445, 0.4986, 0.7639], ["Be", 0.8256, 0.8418, 0.6062], ["N", 0.1548, 0.7465, 0.8958], ["O", 0.416, 0.4124, 0.6681], ["Ge", 0.2231, 0.4495, 0.5706], ["O", 0.863, 0.3706, 0.5603], ["O", 0.844, 0.7464, 0.5792], ["Be", 0.6725, 0.22, 0.9558], ["Ge", 0.7145, 0.7883, 0.6932], ["O", 0.6768, 0.9383, 0.8175], ["O", 0.3519, 0.0012, 0.5022], ["O", 0.1524, 0.9769, 0.7022], ["O", 0.7067, 0.9257, 0.7099], ["Be", 0.7043, 0.0639, 0.8002], ["Be", 0.6295, 0.8058, 0.623], ["O", 0.1872, 0.5997, 0.8372], ["O", 0.1381, 0.653, 0.9789], ["O", 0.6152, 0.6561, 0.4742], ["Be", 0.3431, 0.8374, 0.8053], ["O", 0.7397, 0.7475, 0.9103], ["O", 0.1373, 0.6693, 0.4803], ["Be", 0.4907, 0.1251, 0.9415], ["Ge", 0.9188, 0.7423, 0.763], ["O", 0.86, 0.2708, 0.8762], ["O", 0.3638, 0.5853, 0.7933], ["Be", 0.3137, 0.6335, 0.839], ["O", 0.982, 0.0015, 0.8239], ["Be", 0.2606, 0.9149, 0.519], ["O", 0.3934, 0.9656, 0.6051], ["Be", 0.4842, 0.68, 0.6112], ["Be", 0.9648, 0.8666, 0.8385], ["Be", 0.7398, 0.3884, 0.5434], ["O", 0.0036, 0.3306, 0.944], ["O", 0.9548, 0.7455, 0.9476], ["N", 0.3549, 0.2405, 0.4842], ["Ge", 0.4207, 0.3484, 0.5097], ["N", 0.2361, 0.4106, 0.9453], ["O", 0.1508, 0.1315, 0.9673], ["Ge", 0.8706, 0.2776, 0.9272], ["O", 0.6992, 0.305, 0.7628], ["O", 0.7023, 0.5085, 0.5524], ["O", 0.9109, 0.8827, 0.883], ["O", 0.1916, 0.9724, 0.5632], ["Be", 0.9194, 0.0764, 0.793], ["O", 0.7045, 0.303, 0.51], ["N", 0.346, 0.3766, 0.747], ["Be", 0.4513, 0.8713, 0.6844], ["O", 0.9316, 0.1946, 0.7801], ["O", 0.3684, 0.1061, 0.7784], ["O", 0.5567, 0.8026, 0.9506], ["O", 0.5909, 0.0536, 0.6491], ["Be", 0.6482, 0.0646, 0.8971], ["O", 0.5974, 0.6062, 0.9082], ["O", 0.5713, 0.456, 0.7266], ["Be", 0.9935, 0.3051, 0.7793], ["Be", 0.1531, 0.7542, 0.6467], ["Be", 0.2686, 0.7175, 0.5764], ["Ge", 0.0386, 0.8917, 0.703], ["Be", 0.125, 0.0523, 0.9334], ["Be", 0.1411, 0.8592, 0.5744], ["Be", 0.4079, 0.759, 0.5399], ["O", 0.7498, 0.809, 0.6424], ["Be", 0.1363, 0.8471, 0.7842], ["O", 0.2059, 0.797, 0.6074], ["O", 0.0425, 0.8127, 0.7485], ["Ge", 0.1397, 0.547, 0.6917], ["O", 0.0486, 0.8051, 0.6631], ["O", 0.8935, 0.6934, 0.4979], ["O", 0.8872, 0.3803, 0.7868], ["O", 0.0756, 0.8009, 0.8233], ["O", 0.8357, 0.7493, 0.7212], ["Be", 0.5224, 0.6846, 0.6877], ["O", 0.6036, 0.1573, 0.9222], ["O", 0.4139, 0.591, 0.9614], ["Be", 0.7049, 0.0293, 0.675]]}, "structure_after_r2scan": {"lattice_angstrom": [[12.219, 0.0, 0.0], [0.0, 12.219, 0.0], [0.0, 0.0, 33.739]], "sites_fractional": [["In", 0.0472, 0.9922, 0.4674], ["In", 0.2312, 0.2414, 0.4408], ["In", 0.9976, 0.5638, 0.4615], ["In", 0.219, 0.7526, 0.4388], ["In", 0.4824, 0.0157, 0.4598], ["In", 0.7198, 0.228, 0.4539], ["In", 0.5308, 0.5229, 0.4426], ["In", 0.7496, 0.7471, 0.4686], ["As", 0.1103, 0.3939, 0.4112], ["As", 0.3708, 0.1166, 0.4023], ["As", 0.103, 0.8897, 0.3995], ["As", 0.374, 0.6321, 0.4062], ["As", 0.6325, 0.3707, 0.4033], ["As", 0.8843, 0.1199, 0.4184], ["As", 0.6249, 0.8822, 0.4184], ["As", 0.8617, 0.6386, 0.4086], ["In", 0.9951, 0.2508, 0.3663], ["In", 0.2479, 0.9964, 0.3581], ["In", 0.9902, 0.7437, 0.3597], ["In", 0.2468, 0.495, 0.3627], ["In", 0.4981, 0.2487, 0.3606], ["In", 0.7537, 0.0031, 0.3678], ["In", 0.5084, 0.7612, 0.3647], ["In", 0.7559, 0.5019, 0.3609], ["As", 0.125, 0.125, 0.3169], ["As", 0.375, 0.375, 0.3169], ["As", 0.125, 0.625, 0.3169], ["As", 0.375, 0.875, 0.3169], ["As", 0.625, 0.125, 0.3169], ["As", 0.875, 0.375, 0.3169], ["As", 0.625, 0.625, 0.3169], ["As", 0.875, 0.875, 0.3169], ["In", 0.0, 0.0, 0.2716], ["In", 0.25, 0.25, 0.2716], ["In", 0.0, 0.5, 0.2716], ["In", 0.25, 0.75, 0.2716], ["In", 0.5, 0.0, 0.2716], ["In", 0.75, 0.25, 0.2716], ["In", 0.5, 0.5, 0.2716], ["In", 0.75, 0.75, 0.2716], ["As", 0.125, 0.375, 0.2263], ["As", 0.375, 0.125, 0.2263], ["As", 0.125, 0.875, 0.2263], ["As", 0.375, 0.625, 0.2263], ["As", 0.625, 0.375, 0.2263], ["As", 0.875, 0.125, 0.2263], ["As", 0.625, 0.875, 0.2263], ["As", 0.875, 0.625, 0.2263], ["In", 0.0, 0.25, 0.1811], ["In", 0.25, 0.0, 0.1811], ["In", 0.0, 0.75, 0.1811], ["In", 0.25, 0.5, 0.1811], ["In", 0.5, 0.25, 0.1811], ["In", 0.75, 0.0, 0.1811], ["In", 0.5, 0.75, 0.1811], ["In", 0.75, 0.5, 0.1811], ["As", 0.125, 0.125, 0.1358], ["As", 0.375, 0.375, 0.1358], ["As", 0.125, 0.625, 0.1358], ["As", 0.375, 0.875, 0.1358], ["As", 0.625, 0.125, 0.1358], ["As", 0.875, 0.375, 0.1358], ["As", 0.625, 0.625, 0.1358], ["As", 0.875, 0.875, 0.1358], ["In", 0.0052, 0.9958, 0.0897], ["In", 0.2455, 0.2538, 0.0914], ["In", 0.0031, 0.494, 0.0888], ["In", 0.2405, 0.7605, 0.0905], ["In", 0.5159, 0.9822, 0.0913], ["In", 0.755, 0.2493, 0.0886], ["In", 0.497, 0.5029, 0.092], ["In", 0.7549, 0.743, 0.0878], ["As", 0.1389, 0.3796, 0.0418], ["As", 0.3651, 0.1026, 0.0538], ["As", 0.134, 0.8864, 0.0398], ["As", 0.3646, 0.6241, 0.049], ["As", 0.6242, 0.3849, 0.0461], ["As", 0.8889, 0.1266, 0.0435], ["As", 0.6276, 0.8612, 0.0412], ["As", 0.8637, 0.5964, 0.0416], ["In", 0.0433, 0.2243, 0.9992], ["In", 0.2882, 0.0237, 0.9875], ["In", 0.0051, 0.7322, 0.0117], ["In", 0.2611, 0.5177, 0.9913], ["In", 0.5075, 0.2241, 0.0203], ["In", 0.7528, 0.0046, 0.0015], ["In", 0.5066, 0.6928, 0.9982], ["In", 0.73, 0.4726, 0.9837], ["O", 0.4956, 0.2814, 0.5524], ["N", 0.0083, 0.1265, 0.6681], ["Be", 0.5652, 0.3146, 0.5942], ["O", 0.3861, 0.5931, 0.88], ["Be", 0.1725, 0.4601, 0.8415], ["Be", 0.9458, 0.2173, 0.6422], ["O", 0.0453, 0.044, 0.8965], ["O", 0.9335, 0.5837, 0.777], ["O", 0.8288, 0.9163, 0.9506], ["N", 0.3098, 0.1473, 0.5655], ["O", 0.0979, 0.3659, 0.5659], ["N", 0.7508, 0.3175, 0.9543], ["O", 0.1597, 0.1194, 0.4848], ["Ge", 0.2195, 0.0859, 0.7746], ["O", 0.7172, 0.8558, 0.5221], ["Ge", 0.8808, 0.4647, 0.668], ["O", 0.5563, 0.7836, 0.6712], ["O", 0.2734, 0.7744, 0.5365], ["Ge", 0.3861, 0.4168, 0.7951], ["O", 0.6425, 0.1428, 0.9949], ["O", 0.7628, 0.0869, 0.5408], ["O", 0.5125, 0.7942, 0.5246], ["Be", 0.3438, 0.8229, 0.6194], ["Ge", 0.1001, 0.4, 0.9185], ["N", 0.1091, 0.3645, 0.8668], ["O", 0.5366, 0.0811, 0.5658], ["O", 0.7458, 0.152, 0.8192], ["Ge", 0.341, 0.3067, 0.9288], ["Be", 0.1422, 0.7535, 0.5119], ["O", 0.7822, 0.5317, 0.6384], ["Be", 0.3279, 0.5519, 0.5288], ["O", 0.5968, 0.1229, 0.4862], ["O", 0.6068, 0.6591, 0.6038], ["O", 0.6643, 0.6333, 0.9816], ["O", 0.5489, 0.7385, 0.8628], ["Be", 0.6185, 0.3987, 0.7744], ["Ge", 0.298, 0.642, 0.756], ["O", 0.2935, 0.215, 0.8912], ["Be", 0.783, 0.8823, 0.8038], ["O", 0.3944, 0.7223, 0.5905], ["O", 0.0612, 0.7656, 0.5496], ["Be", 0.6646, 0.7281, 0.95], ["Ge", 0.6385, 0.1724, 0.7402], ["O", 0.435, 0.9993, 0.9532], ["Be", 0.6696, 0.524, 0.7274], ["Ge", 0.9756, 0.4234, 0.5458], ["O", 0.5881, 0.0674, 0.7749], ["Be", 0.525, 0.681, 0.504], ["Be", 0.5159, 0.9718, 0.5915], ["Ge", 0.4691, 0.5232, 0.9142], ["Be", 0.4799, 0.4774, 0.6461], ["O", 0.3519, 0.7956, 0.6642], ["Ge", 0.2712, 0.0364, 0.5969], ["O", 0.8822, 0.1654, 0.6064], ["Be", 0.8444, 0.0468, 0.6126], ["Be", 0.7874, 0.1596, 0.8612], ["O", 0.9995, 0.5438, 0.6801], ["O", 0.1781, 0.5732, 0.7416], ["O", 0.2936, 0.3886, 0.6111], ["Ge", 0.8165, 0.9549, 0.5361], ["O", 0.5689, 0.4373, 0.6165], ["Be", 0.8144, 0.2499, 0.5863], ["O", 0.4538, 0.8913, 0.8077], ["O", 0.6383, 0.6381, 0.7078], ["Be", 0.4422, 0.1742, 0.5752], ["N", 0.5246, 0.2122, 0.7085], ["Ge", 0.9394, 0.6828, 0.5494], ["Ge", 0.5588, 0.8734, 0.8478], ["O", 0.163, 0.8689, 0.4891], ["O", 0.91, 0.3369, 0.6521], ["O", 0.2122, 0.6268, 0.6649], ["Be", 0.4135, 0.7228, 0.8774], ["Be", 0.8093, 0.2392, 0.7907], ["O", 0.4505, 0.926, 0.7226], ["O", 0.3331, 0.7415, 0.8415], ["Ge", 0.6803, 0.5326, 0.6015], ["O", 0.4183, 0.625, 0.5177], ["O", 0.8645, 0.7901, 0.8077], ["O", 0.2806, 0.3796, 0.8285], ["O", 0.0345, 0.5283, 0.9178], ["O", 0.4512, 0.3817, 0.9088], ["Be", 0.6421, 0.6747, 0.8897], ["O", 0.7377, 0.0969, 0.7158], ["O", 0.3789, 0.8185, 0.9092], ["Ge", 0.1984, 0.3125, 0.7356], ["O", 0.4526, 0.5996, 0.6524], ["Ge", 0.2368, 0.849, 0.9031], ["Be", 0.1343, 0.6958, 0.851], ["O", 0.9835, 0.5541, 0.567], ["N", 0.4622, 0.228, 0.6212], ["O", 0.5193, 0.384, 0.8033], ["Ge", 0.4635, 0.9902, 0.7666], ["N", 0.2002, 0.1633, 0.7278], ["O", 0.2416, 0.5753, 0.5641], ["Ge", 0.1105, 0.0191, 0.8462], ["Be", 0.3395, 0.6688, 0.674], ["O", 0.2624, 0.7746, 0.7732], ["O", 0.2239, 0.939, 0.8616], ["Ge", 0.1398, 0.091, 0.6837], ["Be", 0.3713, 0.3193, 0.6335], ["O", 0.8508, 0.9366, 0.5875], ["Ge", 0.0735, 0.6606, 0.9331], ["O", 0.7017, 0.5056, 0.7752], ["O", 0.8105, 0.019, 0.6544], ["O", 0.9214, 0.9575, 0.7138], ["O", 0.2411, 0.0839, 0.6451], ["Ge", 0.4599, 0.3484, 0.716], ["O", 0.8881, 0.122, 0.9443], ["Be", 0.9126, 0.0456, 0.6793], ["Be", 0.61, 0.8393, 0.547], ["Ge", 0.886, 0.9997, 0.9116], ["Ge", 0.2852, 0.1182, 0.5139], ["O", 0.8094, 0.9867, 0.7794], ["O", 0.9748, 0.4256, 0.495], ["O", 0.7654, 0.0494, 0.8847], ["O", 0.4116, 0.2135, 0.9611], ["O", 0.1971, 0.9378, 0.942], ["O", 0.554, 0.956, 0.8893], ["Be", 0.4771, 0.8892, 0.9318], ["Be", 0.7977, 0.9767, 0.7328], ["Ge", 0.5227, 0.1543, 0.6592], ["O", 0.921, 0.9386, 0.503], ["N", 0.1675, 0.1453, 0.8225], ["O", 0.5059, 0.4183, 0.4878], ["O", 0.3945, 0.6515, 0.7177], ["O", 0.3105, 0.4236, 0.5276], ["O", 0.1695, 0.3885, 0.6915], ["Be", 0.8531, 0.795, 0.9223], ["O", 0.6822, 0.2614, 0.5831], ["O", 0.8048, 0.4727, 0.7142], ["Ge", 0.6389, 0.1639, 0.5367], ["Ge", 0.207, 0.2613, 0.853], ["O", 0.5963, 0.8733, 0.5914], ["O", 0.0984, 0.3396, 0.7707], ["O", 0.1626, 0.9585, 0.7874], ["Ge", 0.8406, 0.4782, 0.7667], ["Be", 0.8256, 0.8215, 0.6087], ["N", 0.1529, 0.7305, 0.8973], ["O", 0.4141, 0.3909, 0.6695], ["Ge", 0.2224, 0.4307, 0.5713], ["O", 0.8627, 0.3459, 0.5613], ["O", 0.8448, 0.7238, 0.5831], ["Be", 0.6663, 0.209, 0.9561], ["Ge", 0.7111, 0.7682, 0.6953], ["O", 0.6727, 0.9166, 0.8211], ["O", 0.346, 0.985, 0.5034], ["O", 0.1491, 0.9561, 0.7046], ["O", 0.7033, 0.9043, 0.7129], ["Be", 0.7, 0.0423, 0.8026], ["Be", 0.6275, 0.7868, 0.6246], ["O", 0.1845, 0.5819, 0.8386], ["O", 0.1367, 0.6406, 0.9802], ["O", 0.613, 0.6433, 0.4757], ["Be", 0.3398, 0.8174, 0.8081], ["O", 0.7374, 0.7334, 0.9123], ["O", 0.1346, 0.6558, 0.4809], ["Be", 0.4839, 0.1126, 0.9433], ["Ge", 0.9156, 0.7219, 0.7652], ["O", 0.8577, 0.2508, 0.8766], ["O", 0.3618, 0.5652, 0.7956], ["Be", 0.3115, 0.6136, 0.8415], ["O", 0.9795, 0.9824, 0.8252], ["Be", 0.2566, 0.898, 0.5196], ["O", 0.3876, 0.9443, 0.6051], ["Be", 0.4823, 0.659, 0.6127], ["Be", 0.9633, 0.8487, 0.8403], ["Be", 0.7393, 0.3698, 0.5443], ["O", 0.9982, 0.3166, 0.9445], ["O", 0.9522, 0.7299, 0.9485], ["N", 0.3539, 0.2239, 0.4858], ["Ge", 0.4209, 0.3317, 0.5108], ["N", 0.23, 0.3944, 0.9461], ["O", 0.1474, 0.1198, 0.9684], ["Ge", 0.8656, 0.2632, 0.9275], ["O", 0.6949, 0.2838, 0.7647], ["O", 0.7047, 0.4889, 0.5545], ["O", 0.909, 0.8675, 0.8846], ["O", 0.1827, 0.9549, 0.5662], ["Be", 0.9156, 0.0553, 0.7945], ["O", 0.7026, 0.2852, 0.5115], ["N", 0.3417, 0.3578, 0.7484], ["Be", 0.4501, 0.8495, 0.6866], ["O", 0.9274, 0.1734, 0.7811], ["O", 0.3646, 0.0844, 0.7794], ["O", 0.5558, 0.7977, 0.9514], ["O", 0.5898, 0.0341, 0.6547], ["Be", 0.6421, 0.047, 0.8994], ["O", 0.6018, 0.5637, 0.9044], ["O", 0.5683, 0.4354, 0.7286], ["Be", 0.9891, 0.284, 0.7808], ["Be", 0.1496, 0.7342, 0.6482], ["Be", 0.2652, 0.6982, 0.5776], ["Ge", 0.035, 0.8712, 0.7051], ["Be", 0.1219, 0.0404, 0.9344], ["Be", 0.1369, 0.8398, 0.5765], ["Be", 0.4037, 0.7418, 0.5412], ["O", 0.7471, 0.7902, 0.6445], ["Be", 0.1337, 0.8278, 0.7859], ["O", 0.2034, 0.7769, 0.6092], ["O", 0.0402, 0.7904, 0.7502], ["Ge", 0.1374, 0.5286, 0.6936], ["O", 0.0456, 0.7861, 0.6648], ["O", 0.8906, 0.6728, 0.5006], ["O", 0.8832, 0.3592, 0.7891], ["O", 0.0734, 0.7827, 0.825], ["O", 0.8327, 0.7296, 0.7235], ["Be", 0.5206, 0.6628, 0.6896], ["O", 0.5975, 0.1416, 0.9234], ["O", 0.4222, 0.5623, 0.9618], ["Be", 0.7023, 0.0096, 0.6783]]}, "definitions": "The barrier for holes is the channel's valence edge less the insulator's, and that for electrons is the insulator's conduction edge less the channel's. By our own rule, the glass's valence edge passes over one filled level for every 20 anions, which in oxides usually puts it 0.2 to 0.7 eV under the highest, and with nitrogen can put it further. Its conduction edge passes over up to as many empty levels that are spread over fewer than ten atoms.", "run_times": ["r²SCAN and HSE06 on the channel's crystal in our DFT code (8 atoms): 52 s on 16 vCPUs (AMD EPYC).", "melt, quench and vibrations of the glass with PET-MAD, 6 runs (133 atoms): 1,301 to 3,089 s each on 4 vCPUs (AMD EPYC, Intel Xeon).", "r²SCAN relaxation of the glass in our DFT code, 6 runs (133 atoms): 210 to 521 s each on 16 vCPUs (AMD EPYC, Intel Xeon).", "levels of the glass in our DFT code, once with HSE06 and twice with dielectric-dependent PBE0, 6 runs (133 atoms): 269 to 486 s each on 16 vCPUs (AMD EPYC, Intel Xeon).", "melt and quench of the insulator on the channel with PET-MAD, 10 runs (298 atoms): 1,606 to 2,785 s each on 16 vCPUs (AMD EPYC).", "r²SCAN relaxation of the stack in our DFT code, 10 runs (298 atoms): 265 to 815 s each on 16 vCPUs (AMD EPYC, Intel Xeon)."]}